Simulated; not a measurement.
{"formula": "ZnGa2S4", "space_group": "I-4", "property": "an insulator's quasiparticle gap, as photoemission measures it", "method": {"name": "G₀W₀, starting from the crystal as relaxed in r²SCAN", "program": "dft", "settings": {"start": "PBE"}, "as_run": ["G₀W₀ from PBE, by the DFT code, on the structure that r²SCAN relaxed in the DFT code, with the screening's full dependence on frequency and without spin–orbit coupling or phonons."], "by_quantity": ["band gap, least direct gap: G₀W₀ from PBE"], "in_general": "One step of many-body perturbation theory corrects a starting functional's band edges for screened exchange and correlation. Excitons, phonons and spin–orbit coupling, which usually lower absorption edges, are left out. Started from r²SCAN it averaged 0.1 eV above 24 simple solids' measured gaps, and started from HSE06 0.3, scattering by 0.2. From r²SCAN, shallow filled d levels left gaps too narrow, by 1.4 eV in CuCl and 0.5 in ZnO, probably partly because our basis is incomplete. The DFT code calculates the quasiparticle levels. Our own scripts extrapolate them in plane waves and k-points, interpolate the corrections onto the crystal's denser bands, and for heavy atoms may estimate spin–orbit coupling from its effect in r²SCAN.", "caveats": ["One step of GW depends on its start. From PBE it usually leaves gaps too narrow, most with shallow filled d levels, or where it more than doubles PBE's gap."]}, "notes": ["G₀W₀ from PBE, by the DFT code, on the structure that r²SCAN relaxed in the DFT code, with the screening's full dependence on frequency and without spin–orbit coupling or phonons."], "values": {"band_gap_by_G₀W₀_from_PBE_in_eV": 3.7, "least_direct_gap_by_G₀W₀_from_PBE_in_eV": 3.7, "excess_of_the_least_direct_gap_over_the_band_gap_by_G₀W₀_from_PBE_in_eV": 0}, "structure": {"cell": {"a": 5.311, "c": 10.399}, "sites": [["Zn", "2a", 0, 0, 0], ["Ga", "2b", 0, 0, 0.5], ["Ga", "2c", 0, 0.5, 0.25], ["S", "8g", 0.241, 0.2503, 0.6301]], "relaxed_in": "r²SCAN", "starting_structure": "a calculated one from the Materials Project"}, "notes_on_the_results": {"notes": ["Band gap by G₀W₀: 3.70 eV, direct, at Γ. Other k-points, in another valley or along a flat band, lie so near an edge in energy that whether the gap is direct is too close to tell. Taken at face value, the valence band is 0.04 eV lower at a point near k = (0.17, 0, 0.33) than at Γ. Here k is in the reciprocal axes of the conventional cell.", "In PBE, G₀W₀'s two edge states lie 2.41 eV apart. With bare exact exchange in place of PBE's exchange and correlation they would lie 9.7 eV apart, so screening takes back 6.0 eV. The quasiparticles' weights Z are 0.76 at the top and 0.79 at the bottom.", "Convergence: 32 k-points, with the screening and the empty bands cut off at 100 eV, give an unconverged 3.63 eV. Extrapolating the mesh, from 16 and 32 points, changes that by +0.06 eV. Extrapolating the basis, by runs with harder PAW files and cutoffs of up to 260 eV on a coarser mesh, and by a remainder that is fitted to higher cutoffs in small cells, changes it by +0.01 eV. The numerical error is about ±0.07 eV, mostly from the k-mesh.", "Spin–orbit coupling narrows r²SCAN's gap by 0.02 eV."], "on_the_method": {"caveats": ["The numerical error is about ±0.07 eV, mostly from the k-mesh."], "uncertainty_of_the_calculation": {"band gap": "0.07 eV"}}}, "run_times": {"this_calculation": ["G₀W₀@PBE quasiparticle energies with their ground state, 6 runs (7 atoms): from 8 s (4 k-points, 364 bands, 100 eV screening cutoff) to 3.2 min (4 k-points, 1,439 bands, 260 eV screening cutoff) on 4 vCPUs (AMD EPYC), summing to 7.0 min.", "r²SCAN single point with band energies (7 atoms, 75 k-points, bands at 4 k-points): 5 s on 4 vCPUs (Intel Xeon 6975P-C).", "r²SCAN+SOC single point with band energies (7 atoms, 75 k-points, with a search for the band edges over many further k-points): 13 s on 16 vCPUs (Intel Xeon).", "Together these used 32 vCPU-minutes."]}}